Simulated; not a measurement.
{"formula": "Rb4NaCe3Se8", "space_group": "R-3m", "property": "electric field gradients and quadrupole couplings", "method": {"name": "r²SCAN+rVV10", "program": "dft", "known_error": "In our tests on 74 crystals, none a known magnet or with a U, 83 quadrupole couplings lay typically 10% from the measured ones, but small ones can be far off, and in four salts with nearly degenerate d orbitals Fe's Mössbauer splittings were mostly 1.6 to 3 times too large."}, "notes": ["The gradients are for atoms at rest. Vzz is the tensor's principal value of largest size. A coupling is the size of eQVzz/h, for the isotope's tabulated quadrupole moment Q (Stone, IAEA, INDC(NDS)-0833, 2021). A site's number counts its element's sites in the structure's order.", "Spin–orbit coupling is left out, which can move the gradients at and beside Ce. In our tests it moved some heavy elements' by next to nothing, and Bi's in Bi₂Se₃ by over half.", "The gradients are those of the magnetic state, whose order, uneven filling of the orbitals or slight distortion can give a site a gradient or an asymmetry that the structure's symmetry forbids. Where it makes a site's atoms differ, the largest is given. An NQR line leaves out the hyperfine field of that order, which would split it.", "The remaining notes are on the crystal's structure and ground state.", "r²SCAN leaves the 4f electron of trivalent Ce at the Fermi level, which can make an insulator a metal. A partly filled 4f shell has several states in r²SCAN, and a calculation can end in one that is up to 0.1 eV per atom above the lowest.", "r²SCAN+rVV10 can give a metal moments that are too large, or that the real one lacks, and can choose the wrong order."], "caution": "The crystal's structure or ground state is in some doubt; see the notes after the results.", "structure": {"cell": {"a": 8.646, "c": 23.474}, "sites": [["Rb", "3a", 0, 0, 0], ["Rb", "9e", 0.5, 0, 0], ["Na", "3b", 0, 0, 0.5], ["Ce", "9d", 0.5, 0, 0.5], ["Se", "6c", 0, 0, 0.2338], ["Se", "18h", 0.159, 0.841, 0.1011]], "relaxed_in": "r²SCAN+rVV10", "starting_structure": "a calculated one from the Alexandria database"}, "values": {"sites": {"Rb1": {"Vzz_1e21_V_per_m2": -5.85, "asymmetry": 0.0, "isotope": "87Rb", "quadrupole_coupling_size_MHz": 18.9, "highest_NQR_line_MHz": 9.43}, "Rb2": {"Vzz_1e21_V_per_m2": -4.43, "asymmetry": 0.2, "isotope": "87Rb", "quadrupole_coupling_size_MHz": 14.3, "highest_NQR_line_MHz": 7.2}, "Na": {"Vzz_1e21_V_per_m2": 0.27, "asymmetry": 0.0, "Vzz_axis": "along c", "isotope": "23Na", "quadrupole_coupling_size_MHz": 0.68, "highest_NQR_line_MHz": 0.34}, "Ce": {"Vzz_1e21_V_per_m2": null}, "Se1": {"Vzz_1e21_V_per_m2": -0.37, "asymmetry": 0.0}, "Se2": {"Vzz_1e21_V_per_m2": -3.46, "asymmetry": 0.16}}}, "ground_state": {"method": "r²SCAN+rVV10", "program": "dft", "energy_above_hull_meV_per_atom": 16, "magnetic_order": "ferromagnetic", "kind_of_order_is_decided_in_this_method": false}, "notes_on_the_results": {"notes": ["In 10²¹ V/m², Vzz comes out as +7.91 (asymmetry 0.03) at Ce. That isn't given as a value, since the f shell may be partly filled, and this calculation can't be relied on for which of its orbitals are filled.", "At Rb1, Rb2, Se1 and Se2, a coarser mesh of k-points may change the gradient by up to a quarter, or by 0.04 × 10²¹ V/m² where it is small.", "The remaining notes are on the crystal's structure and ground state.", "The magnetic order is undecided, since the lowest states are too close to rank with confidence.", "The ground state's Fermi level lies less than 0.1 eV above a gap of about 0.7 eV, with 1 electron between them for every 16 atoms, and less than 0.1 eV below a gap of about 0.4 eV, with 2 holes between them for every 16 atoms."]}, "run_times": {"this_property": ["r²SCAN+rVV10 single point with electric field gradients, 2 runs (16 atoms, spin-polarised): 1.9 min (6×6×6 k-mesh) and 5.0 min (432 k-points) on 16 vCPUs (Intel Xeon)."]}}